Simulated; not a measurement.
{"formula": "Sr2Mg4AlSn3", "space_group": "P-4m2", "property": "electric field gradients and quadrupole couplings", "method": {"name": "r²SCAN", "program": "dft", "known_error": "In our tests on 74 crystals, 83 quadrupole couplings of various elements lay typically 10% from the measured ones, and within 25% four times in five, though small ones can be far off."}, "notes": ["The gradients are for atoms at rest. Vzz is the tensor's principal value of largest size. A coupling is the size of eQVzz/h, for the isotope's tabulated quadrupole moment Q (Stone, IAEA, INDC(NDS)-0833, 2021). A site's number counts its element's sites in the structure's order.", "Spin–orbit coupling is left out, which can move the gradients at and beside Sn. In our tests it moved some heavy elements' by next to nothing, and Bi's in Bi₂Se₃ by over half."], "values": {"sites": {"Sr": {"Vzz_1e21_V_per_m2": 2.04, "asymmetry": 0.53, "isotope": "87Sr", "quadrupole_coupling_size_MHz": 15.0, "highest_NQR_line_MHz": 2.45}, "Mg1": {"Vzz_1e21_V_per_m2": -0.21, "asymmetry": 0.0, "isotope": "25Mg", "quadrupole_coupling_size_MHz": 1.02, "highest_NQR_line_MHz": 0.305}, "Mg2": {"Vzz_1e21_V_per_m2": -0.3, "asymmetry": 0.0, "isotope": "25Mg", "quadrupole_coupling_size_MHz": 1.43, "highest_NQR_line_MHz": 0.428}, "Mg3": {"Vzz_1e21_V_per_m2": -0.78, "asymmetry": 0.43, "isotope": "25Mg", "quadrupole_coupling_size_MHz": 3.77, "highest_NQR_line_MHz": 1.09}, "Al": {"Vzz_1e21_V_per_m2": -3.55, "asymmetry": 0.0, "Vzz_axis": "along c", "isotope": "27Al", "quadrupole_coupling_size_MHz": 12.6, "highest_NQR_line_MHz": 3.77}, "Sn1": {"Vzz_1e21_V_per_m2": -14.6, "asymmetry": 0.0}, "Sn2": {"Vzz_1e21_V_per_m2": 0.34, "asymmetry": 0.52}}}, "structure": {"cell": {"a": 4.691, "c": 12.323}, "sites": [["Sr", "2g", 0, 0.5, 0.2544], ["Mg", "1a", 0, 0, 0], ["Mg", "1b", 0.5, 0.5, 0], ["Mg", "2g", 0, 0.5, 0.6341], ["Al", "1c", 0.5, 0.5, 0.5], ["Sn", "1d", 0, 0, 0.5], ["Sn", "2g", 0, 0.5, 0.8598]], "relaxed_in": "r²SCAN", "starting_structure": "a calculated one from the Alexandria database"}, "ground_state": {"method": "r²SCAN", "program": "dft", "energy_above_hull_meV_per_atom": 57, "magnetic_order": "none"}, "notes_on_the_results": {"notes": ["By Löwdin's projections, Al's p orbital along the axis of Vzz holds 1.17 electrons, and the two across it 0.72 each on average. These counts move charge from anions to cations, so they compare only between sites with like neighbours, and to about 0.03 electron. In our tests such counts followed large changes of a gradient, but not always those of about 10%.", "At Sr, Mg1, Mg2, Mg3, Sn1 and Sn2, a coarser mesh of k-points may change the gradient by up to a quarter, or by 0.04 × 10²¹ V/m² where it is small."]}, "run_times": {"this_property": ["r²SCAN single point with electric field gradients, 2 runs (10 atoms): 15 s (726 k-points) and 24 s (1,568 k-points) on 16 vCPUs (AMD EPYC).", "r²SCAN single point (10 atoms, 324 k-points): 37 s on 4 vCPUs (AMD EPYC).", "Together these used 13 vCPU-minutes."]}}